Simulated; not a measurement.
{"formula": "C12H12CrO6", "space_group": "R3", "property": "Bader charges", "method": {"name": "r²SCAN+rVV10, with Bader's analysis of the density", "program": "our DFT code", "known_error": "In our tests on over 100 crystals, our DFT code's and VASP's mean charges of an element differed by 0.01 e in the median, and by about 0.3 e at most, in perchlorates, where our DFT code's match a calculation with all the electrons."}, "notes": ["Sites are numbered by element in the order of the structure's list, and are given only where an element's atoms differ by 0.05 e or more.", "A Bader charge is not an oxidation state: in a salt it's usually smaller, and in an alloy it also counts how the atoms share the space.", "Our own script averages the atoms' charges, and gives any maximum of the density on a bond between two like atoms of a non-metal or metalloid to those atoms.", "The remaining notes are on the crystal's structure and ground state.", "In a crystal of molecules, the gap in r²SCAN+rVV10 was typically 35 to 45% narrower than by G₀W₀ in our tests."], "structure": {"cell": {"a": 12.282, "c": 6.762}, "sites": [["Cr", "3a", 0, 0, -0.0056], ["H", "9b", 0.0087, 0.317, 0.3331], ["H", "9b", 0.0226, 0.5705, 0.8225], ["H", "9b", 0.0325, 0.5417, 0.075], ["H", "9b", 0.2136, 0.7805, 0.9079], ["C", "9b", 0.043, 0.906, 0.8408], ["C", "9b", 0.0641, 0.1327, 0.251], ["C", "9b", 0.0593, 0.5285, 0.9262], ["C", "9b", 0.1321, 0.0676, 0.2507], ["O", "9b", 0.0033, 0.399, 0.8835], ["O", "9b", 0.0712, 0.8438, 0.7492]], "relaxed_in": "r²SCAN+rVV10", "starting_structure": "a measured one from the Crystallography Open Database"}, "values": {"mean_charges_e": {"Cr": 1.18, "H": 0.22, "C": 0.29, "O": -1.22}, "charges_of_unlike_sites_e": {"H1": 0.64, "H2": 0.05, "H3": 0.08, "H4": 0.1, "C1": 0.84, "C2": -0.09, "C3": 0.55, "C4": -0.12}, "mean_basin_volumes_Å3": {"Cr": 9.1, "H": 5.0, "C": 9.6, "O": 18.1}}, "ground_state": {"method": "r²SCAN+rVV10", "program": "our DFT code", "energy_above_hull_meV_per_atom": 294, "magnetic_order": "none"}, "notes_on_the_results": {"notes": ["The remaining notes are on the crystal's structure and ground state.", "Its volume ends 8% smaller than in the measured structure from which it began. The calculation leaves out thermal and zero-point expansion."]}, "run_times": {"this_property": ["Our DFT code, r²SCAN+rVV10 single point with Bader charges (31 atoms, 135 k-points): 18 s on 16 vCPUs (AMD EPYC)."]}}